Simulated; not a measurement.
{"formula": "Tb2Ir3Ge5", "space_group": "Ibam", "property": "plasma frequency and Fermi velocity", "method": {"name": "r²SCAN", "program": "Our DFT code and BoltzTraP2 26.3.1", "known_error": "In our tests on 28 metals, its plasma frequencies missed the measured ones by 13% in the median and were mostly too high, most of all in the magnets Fe and FeSn, at 1.7 and 2.6 times the measured."}, "notes": ["BoltzTraP2 interpolated the bands from 5067 irreducible k-points. The sums over the Fermi surface are at 300 K, without spin–orbit coupling. The plasma frequency is Drude's, unscreened. All electrons are taken to have one mean free path λ, which isn't calculated. Correlations that make electrons heavier are left out.", "The remaining notes are on the crystal's structure and ground state.", "Tb is calculated as trivalent, with its 4f electrons held in the core, so their moment and levels are left out. Its PAW file is pslibrary's, regenerated with an added f projector that was set by agreement with VASP.", "The ground state's values with spin–orbit coupling are our DFT code's without it, plus the changes that VASP finds in r²SCAN, since our DFT code can't add it with our PAW files that hold 4f electrons in the core."], "values": {"plasma_frequency_eV": 2.52, "rms_fermi_velocity_1e5_m_per_s": 3.56, "resistivity_times_mean_free_path_1e-16_ohm_m2": 30.9, "lowest_plasma_frequency_eV": 2.47, "highest_plasma_frequency_eV": 2.61, "resistivity_times_mean_free_path_along_best_axis_1e-16_ohm_m2": 29.2, "resistivity_times_mean_free_path_along_worst_axis_1e-16_ohm_m2": 34.4}, "structure": {"cell": {"a": 10.192, "b": 11.722, "c": 6.007}, "sites": [["Tb", "8j", 0.2257, 0.3663, 0], ["Ir", "4a", 0, 0, 0.25], ["Ir", "8j", 0.1115, 0.642, 0], ["Ge", "4b", 0.5, 0, 0.25], ["Ge", "8g", 0, 0.2239, 0.25], ["Ge", "8j", 0.1612, 0.0987, 0]], "relaxed_in": "r²SCAN", "starting_structure": "a calculated one from the Materials Project"}, "ground_state": {"method": "r²SCAN", "program": "our DFT code", "energy_above_hull_meV_per_atom": 0, "magnetic_order_without_4f_moments": "none"}, "notes_on_the_results": {"notes": ["The plasma frequency is 2.61 eV along c, 2.49 along b and 2.47 along a, with a root mean square of 2.52. On their own k-mesh, these sums have 0.34 states per eV and atom at the Fermi level.", "The resistivity times λ is 29.2 × 10⁻¹⁶ Ω m² along b, 29.7 along c and 34.4 along a, with a harmonic mean of 30.9."]}, "run_times": {"this_property": ["Our DFT code, r²SCAN single point with band energies, 16 runs (20 atoms, 144 k-points): from 17 s (bands at 51 k-points) to 2.8 min (bands at 920 k-points) on 16 vCPUs, summing to 24 min.", "BoltzTraP2, band interpolation and Boltzmann transport, 5 runs (20 atoms, 6 bands): from 3 s (51 irreducible k-points) to 20 s (1,840 irreducible k-points) on 4 vCPUs (AMD EPYC), summing to 35 s.", "BoltzTraP2, band interpolation and Boltzmann transport (20 atoms, 6 bands, 5,067 irreducible k-points): 64 s on 32 vCPUs (AMD EPYC).", "Together these used 6.9 vCPU-hours."]}}